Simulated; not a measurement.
{"formula": "U3HfZr2N6", "space_group": "C2/m", "property": "band gap", "method": {"name": "HSE06, without phonons or spin–orbit coupling", "program": "dft", "known_error": "In our tests HSE06 left no gap in two magnets that are measured to have one of about 1 eV or more."}, "notes": ["The calculation keeps the crystal's symmetry, so it could miss a gap that needs orbitals or charges to order, or atoms to pair.", "The remaining notes are on the crystal's structure and ground state.", "A partly filled 5f shell has several states in r²SCAN, and a calculation can end in one that is up to 0.1 eV per atom above the lowest, with another gap and another ranking of the magnetic orders. In our tests, r²SCAN's volumes for metals with moments on uranium ran from 4% too small to 7% too large. In our tests against measurement, r²SCAN bound U₂N₃ too strongly, by 0.12 to 0.15 eV per atom, though it had UN's formation energy right.", "DFT can miss strong correlation in the 5f bands of uranium, so the real states at the Fermi level may be quite different.", "r²SCAN can give a metal moments that are too large, or that the real one lacks, and can choose the wrong order."], "caution": "Some of these results are doubtful; see the notes after them.", "structure": {"cell": {"a": 5.678, "b": 9.834, "c": 6.007, "beta": 108.36}, "sites": [["U", "2a", 0, 0, 0], ["U", "4g", 0, 0.3328, 0], ["Hf", "2d", 0, 0.5, 0.5], ["Zr", "4h", 0, 0.1666, 0.5], ["N", "4i", 0.2455, 0, 0.7222], ["N", "8j", 0.2381, 0.3357, 0.7216]], "relaxed_in": "r²SCAN", "starting_structure": "a calculated one from the Alexandria database"}, "values": {"band_gap_eV": 0.0}, "ground_state": {"method": "r²SCAN", "program": "dft", "energy_above_hull_meV_per_atom": 1, "band_gap_eV": 0.0, "band_gap_with_spin_orbit_eV": 0.0, "magnetic_order": "ferromagnetic"}, "notes_on_the_results": {"notes": ["Neither spin has a gap at the Fermi level in HSE06.", "HSE06's state is the lower of two that were found with the d or f orbitals filled differently, by 1 meV per atom.", "The remaining notes are on the crystal's structure and ground state.", "The ground state's moments on uranium are the spins alone, without the orbital moments that spin–orbit coupling brings. The real moments on uranium, and their order, may be quite different, and in many such metals they vanish."]}, "run_times": {"this_property": ["HSE06 single point with band energies, 2 runs (12 atoms, 100 k-points, bands at 11 k-points, spin-polarised): 19 to 46 min each on 16 vCPUs (Intel Xeon).", "PBEsol+U single point, 3 runs (12 atoms, 3×3×3 k-mesh, spin-polarised): 17 s to 2.9 min each on 4 vCPUs (Intel Xeon), summing to 3.6 min.", "PBEsol+U search for the lowest filling of the orbitals (12 atoms, 3×3×3 k-mesh, spin-polarised, light settings): 1.9 min on 4 vCPUs (Intel Xeon).", "HSE06 single point with band energies, with its SCF unconverged, 4 runs (12 atoms, 100 k-points, bands at 11 k-points, spin-polarised): 2.2 to 6.0 min each on 16 vCPUs, summing to 16 min.", "Together these used 22 vCPU-hours."]}}